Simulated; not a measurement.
{"formula": "Ti3Rh2In3", "space_group": "P-62m", "property": "dilute substitutional solute", "of": {"solute": "Ir"}, "method": {"name": "r²SCAN supercell, relaxed in a fixed cell and corrected for its strain", "program": "dft", "known_error": "In pure non-magnetic metals, plain r²SCAN missed 22 measured heats of solution by 0.13 eV on average and up to 0.5, 32 changes of volume by 0.6 Å³ and up to 3.8, with transition metals' the worst, and 18 bindings with a vacancy by 0.07 eV and up to 0.2, and all three heats at saturation were 0.3 to 0.7 eV too high; no compound was checked."}, "notes": ["One atom of Ir took the place of one of Rh or In or Ti in a supercell of 48 atoms that repeats every 9.5 Å, and the atoms were relaxed in the fixed cell. Each of three unlike sites was calculated."], "values": {"replaces": "Rh", "heat_of_solution_from_its_element_eV": -1.61, "chemical_potential_of_the_replaced_atom_for_that_heat_from_its_element_eV": -1.35, "heat_of_solution_at_saturation_eV": -0.01, "change_of_volume_Å3_per_solute_atom": 0.5}, "structure": {"cell": {"a": 7.276, "c": 3.069}, "sites": [["Ti", "3f", 0.4189, 0, 0], ["Rh", "2d", "1/3", "2/3", 0.5], ["In", "3g", 0.7635, 0, 0.5]], "relaxed_in": "r²SCAN", "starting_structure": "a calculated one from the Materials Project"}, "ground_state": {"method": "r²SCAN", "program": "dft", "energy_above_hull_meV_per_atom": 0, "magnetic_order": "none"}, "notes_on_the_results": {"notes": ["Its heat of solution on Rh is −1.61 eV, counted from fcc Ir (space group Fm-3m), so dissolving it gives off heat. That is for the growth of the host that favours the solute most, with a chemical potential, counted from the element at 0 K, of −1.35 eV for Rh, in equilibrium with solid Ti₂In₅ from the Materials Project and solid Ti₅Rh₂In₄ (structure by analogy). The heat would be −0.73 eV on In and 0.93 eV on Ti, in the growth that favours each. So those differences needn't be site preferences. The Ir prefers the site of Rh to that of In by 0.95 eV where the host is grown poorest in Rh, the site of Rh to that of In by 0.82 eV where it is poorest in In, and the site of Rh to that of In by 0.92 eV where it is poorest in Ti. At saturation the heat on Rh is −0.01 eV, with chemical potentials, counted from the elements at 0 K, of −1.55 eV for Ir and −1.29 eV for Rh, in equilibrium with solid Ti₃Ir₂In₃ (structure by analogy). That heat depends on how stable solid Ti₃Ir₂In₃ really is, for which only a predicted structure was used. With little or no cost even then, it may dissolve far beyond the dilute limit, or form a compound that isn't listed.", "With the Ir on Rh, relaxing moves the nearest atoms: 6 Ti by 0.01 Å inwards; 3 In by 0.02 Å outwards; 2 Rh by under 0.01 Å. The Ir stays on the site, and as nearest neighbours has 6 Ti at 2.65 Å, 3 In at 2.87 Å and 2 Rh at 3.06 Å. By the cell's stress and the host's bulk modulus, each atom of Ir would swell the crystal by 0.5 Å³, or 3% of a mean atom's volume. The Ir has next to no moment.", "On In the Ir would change the volume by −7.4 Å³, and has 6 Ti at 2.71 to 2.95 Å, 2 Rh at 2.83 Å and 4 In at 2.95 Å. On Ti it would change the volume by −2.9 Å³, and has 4 Rh at 2.78 to 2.81 Å, 6 In at 2.82 to 3.13 Å and 2 Ti at 2.93 to 3.03 Å.", "No site between the atoms was calculated. Each cell was relaxed again after the Ir had been pushed 0.3 Å off its place, so that no symmetry could hold it. That gained no more than 0.02 eV. A lower form may still have been missed. Zero-point motion and the entropy of vibrations are left out."]}, "run_times": {"this_property": ["Choice of a supercell: 3 s on 16 vCPUs (AMD EPYC).", "r²SCAN single point, 9 runs: from 29 s (8 atoms, 1,050 k-points) to 2.2 min (48 atoms, 175 k-points) on 16 vCPUs (AMD EPYC), summing to 10 min.", "r²SCAN relaxation in a fixed cell, 9 runs (48 atoms, 3×3×3 k-mesh): from 27 s (4 steps) to 1.8 min (7 steps) on 16 vCPUs (AMD EPYC), summing to 8.9 min.", "Together these used 5.1 vCPU-hours.", "Its runs, timed or not, include those on the perfect crystal, but not any shared ones behind its elements' energies and its competing phases."]}}